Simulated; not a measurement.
{"material": "amorphous SiO₂/largely crystalline HfO₂ with an oxide layer of 75% Li and 25% Ca", "family": "dipole layers between amorphous silica and largely crystalline hafnia", "design": {"dopant": "Li", "codopant": "Ca", "share": 25}, "added_cations_1e14_per_cm2": {"Ca": 1.81, "Li": 5.44}, "method": "Learned potentials made this structure. NEP89 quenched the two films, and PET-MAD relaxed them, and then, with every mass set to 25 u, melted the middle of the stack at 5000 K, held it at 3200 K for 4.5 ps, cooled it to 1400 K in 9 ps and then to 100 K, and relaxed it. r²SCAN at 500 eV (PAW, Γ point, dipole correction) then relaxed it for up to 12 steps, towards 0.12 eV/Å. Atoms tagged 0 stayed where the potentials put them, and those tagged 2 moved as one body. The undoped stacks' and crystalline oxides' values were calculated beforehand in the DFT code, with the same PAW files. A threshold shift is the vacuum step of a blank, which is the same stack with a layer of HfO₂, less this stack's.", "check_against_measurements": "This method missed its check: for six elements, differences between mean shifts were 0.32 V off, where 0.25 was allowed and predicting no change gives 0.44. That supports a large change's direction, and not its size. The other quantities are unchecked. No measured shift was compared for Ca. No measured shift was compared for Li.", "limits": "There is no silicon channel, gate metal or fixed charge, and the layer was put at the interface by hand. The potentials have no explicit long-range electrostatics. PET-MAD's energies favour large dipoles more than r²SCAN's do, so it probably exaggerates differences between layers. The slab's free faces can set its gap. The melt's height is fixed by an assumed volume for each oxide, which the added thickness mostly repeats.", "note": "This is one small glass. Its step scatters from glass to glass by 0.6 to 1.2 V, depending on the layer, so only the mean of many is a prediction. A state's shares are as the DFT code divides it among the atoms, and another division would give other shares.", "zero_of_the_shifts": "The blank only adds HfO₂ to HfO₂, which should shift nothing, yet its vacuum step lies 0.26 ± 0.05 V from that of the stack with no layer, for an unknown cause. So the zero of these shifts is unsure by about that much, and those from the blank were mostly more negative than the measured ones.", "threshold_shift_of_all_cells_V": {"mean": -0.872, "standard_error": 0.086, "cells": 127, "mean_from_the_stack_with_no_layer": -0.613}, "r2SCAN": {"vacuum_step_hafnia_less_silica_eV": 1.995, "slab_gap_eV": 2.439, "highest_filled_state_shares": {"O": 0.95, "Si": 0.0, "Hf": 0.04, "Li": 0.0, "Ca": 0.0}, "lowest_empty_state_shares": {"O": 0.71, "Si": 0.26, "Hf": 0.0, "Li": 0.02, "Ca": 0.0}, "threshold_shift_V": -3.011, "largest_force_left_eV_per_angstrom": 0.088, "dopants": {"Ca": {"effective_coordination_number": 4.72, "oxygen_bond_angstrom": 2.308, "share_of_its_oxygens_on_Si": 0.1, "share_of_its_oxygens_on_Hf": 0.9}, "Li": {"effective_coordination_number": 3.01, "oxygen_bond_angstrom": 1.933, "share_of_its_oxygens_on_Si": 0.42, "share_of_its_oxygens_on_Hf": 0.68}}, "Si_O_Si_bridges": 46, "oxygens_on_one_Si": 4, "O_O_bonds": 0}, "structure_from_the_learned_potentials": {"cell_angstrom": [10.5, 10.5, 28.0], "elements": "O Si O O O Si Si Si Si O O Si O O O O Si O O O O O O Si O Si O O O O O Si O O O O Si O O Si O O Si O Si Si O O O Si Si Si Si O Si Si O Si O O O Si Si O O O O O O O O O O Hf O O O Hf Hf Hf O O O Hf O O O O Hf Hf Hf Hf O Hf Hf O O O O O Hf Hf O O O Hf Hf Hf O O O O O O O Hf O O O O O O O Hf O O Hf Hf Hf O O Hf O O O O Hf O O O O O O Hf Li O Li Li Ca Li Li O O Li Ca O O", "tags": "1001110111111100000110001101011101111010101110000101000111010000011100012222111221212111111121221122212122212222111211122112121221112211221122121111111111111", "positions_angstrom": [[4.187, 9.588, 12.237], [4.524, 10.298, 5.991], [1.972, 4.996, 6.537], [3.102, 10.368, 9.94], [1.819, 3.931, 10.656], [4.618, 2.097, 11.645], [3.104, 3.962, 7.107], [9.882, 6.49, 12.173], [5.434, 8.871, 11.484], [0.918, 8.547, 10.38], [8.437, 6.348, 12.905], [0.505, 8.968, 11.893], [3.115, 1.483, 11.956], [7.717, 2.824, 10.339], [4.598, 0.019, 7.629], [3.506, 0.895, 5.328], [0.924, 6.164, 7.002], [7.426, 4.479, 6.384], [9.435, 8.549, 8.701], [0.141, 5.121, 12.347], [6.978, 9.255, 11.852], [1.912, 10.171, 6.932], [0.801, 6.593, 8.571], [9.848, 1.529, 6.335], [0.329, 7.642, 12.814], [7.365, 5.246, 12.387], [3.828, 8.836, 5.767], [10.163, 2.701, 11.666], [4.62, 3.964, 6.44], [4.86, 2.898, 13.022], [3.922, 5.451, 11.135], [10.455, 7.583, 9.501], [3.237, 8.404, 8.285], [5.675, 1.031, 11.144], [5.985, 5.353, 13.167], [3.569, 5.623, 13.772], [3.004, 10.454, 11.563], [7.57, 10.186, 7.584], [7.917, 3.749, 12.735], [2.565, 8.672, 6.811], [9.56, 9.646, 11.999], [9.697, 3.078, 6.742], [8.546, 2.622, 11.753], [5.19, 7.389, 12.07], [4.563, 5.969, 12.546], [2.15, 1.126, 6.211], [9.974, 0.565, 7.648], [9.91, 5.659, 6.618], [6.497, 2.114, 6.971], [3.339, 4.282, 10.17], [7.138, 0.727, 6.401], [8.165, 10.281, 11.521], [8.919, 4.444, 7.09], [8.658, 4.427, 8.708], [4.135, 9.626, 8.914], [7.349, 4.253, 9.609], [5.319, 9.006, 9.845], [0.92, 3.756, 11.989], [6.092, 4.233, 8.586], [1.636, 9.998, 12.349], [2.488, 2.455, 7.107], [8.942, 10.105, 8.466], [6.124, 3.7, 7.043], [1.508, 7.546, 6.328], [8.492, 1.073, 5.556], [7.146, 5.338, 10.775], [8.38, 0.144, 9.923], [9.592, 6.772, 10.601], [3.309, 4.565, 8.572], [6.03, 0.002, 5.455], [0.724, 1.404, 5.478], [4.372, 3.066, 10.354], [3.693, 2.701, 20.854], [5.443, 3.818, 21.136], [0.196, 5.228, 20.654], [5.436, 5.189, 22.604], [1.954, 6.625, 18.863], [5.694, 2.73, 17.36], [7.22, 5.558, 18.515], [7.196, 1.235, 22.245], [7.194, 10.478, 20.663], [8.998, 1.352, 18.678], [1.942, 10.439, 22.617], [3.514, 3.53, 14.549], [7.19, 7.952, 20.846], [5.365, 9.282, 19.043], [1.965, 9.31, 19.05], [9.25, 3.106, 15.176], [1.918, 8.119, 17.432], [3.77, 0.29, 18.625], [0.166, 5.532, 18.503], [1.906, 2.752, 17.302], [3.681, 5.229, 20.654], [8.982, 2.831, 17.185], [8.947, 3.817, 21.138], [8.94, 5.191, 22.605], [1.93, 1.301, 18.752], [5.287, 4.083, 18.847], [8.948, 10.439, 22.615], [5.444, 10.44, 22.618], [5.441, 9.07, 21.145], [3.619, 5.477, 18.486], [3.69, 10.477, 20.662], [3.662, 9.531, 16.97], [0.196, 2.702, 20.856], [3.687, 6.48, 22.239], [1.944, 3.819, 21.142], [0.172, 0.176, 18.495], [0.195, 10.479, 20.657], [0.189, 7.953, 20.849], [5.447, 2.382, 22.665], [1.936, 7.632, 22.669], [8.97, 4.085, 18.994], [6.819, 6.721, 16.746], [5.601, 1.275, 18.859], [3.694, 1.232, 22.245], [7.271, 1.583, 16.899], [0.509, 6.757, 16.763], [3.653, 6.978, 16.906], [1.946, 2.381, 22.672], [5.441, 7.629, 22.667], [5.373, 6.609, 18.827], [3.029, 4.412, 16.447], [7.188, 6.482, 22.234], [0.242, 4.101, 17.091], [7.186, 5.228, 20.65], [5.414, 8.085, 17.405], [8.941, 9.07, 21.142], [0.195, 1.23, 22.246], [0.414, 9.411, 16.925], [0.231, 1.578, 16.859], [7.307, 0.151, 18.501], [7.197, 2.703, 20.851], [8.937, 7.632, 22.666], [8.937, 6.578, 18.549], [2.081, 4.049, 18.959], [1.939, 9.07, 21.142], [3.689, 7.952, 20.855], [5.322, 3.427, 15.453], [3.85, 1.831, 17.238], [1.94, 5.19, 22.616], [8.944, 2.382, 22.672], [8.971, 9.359, 18.975], [0.189, 6.484, 22.239], [6.487, 2.854, 14.087], [2.403, 2.025, 15.276], [2.921, 6.07, 15.505], [6.578, 1.287, 9.617], [0.299, 1.721, 14.546], [6.447, 5.154, 15.688], [3.441, 0.554, 15.841], [6.968, 9.358, 16.987], [8.146, 1.181, 12.356], [10.259, 4.7, 15.405], [8.942, 8.104, 16.954], [7.29, 4.152, 17.08], [1.672, 3.39, 13.331]]}, "structure_after_r2SCAN": {"cell_angstrom": [10.5, 10.5, 28.0], "elements": "O Si O O O Si Si Si Si O O Si O O O O Si O O O O O O Si O Si O O O O O Si O O O O Si O O Si O O Si O Si Si O O O Si Si Si Si O Si Si O Si O O O Si Si O O O O O O O O O O Hf O O O Hf Hf Hf O O O Hf O O O O Hf Hf Hf Hf O Hf Hf O O O O O Hf Hf O O O Hf Hf Hf O O O O O O O Hf O O O O O O O Hf O O Hf Hf Hf O O Hf O O O O Hf O O O O O O Hf Li O Li Li Ca Li Li O O Li Ca O O", "tags": "1001110111111100000110001101011101111010101110000101000111010000011100012222111221212111111121221122212122212222111211122112121221112211221122121111111111111", "positions_angstrom": [[4.212, 9.616, 12.207], [4.524, 10.298, 5.991], [1.972, 4.996, 6.537], [3.088, 10.372, 9.915], [1.918, 3.984, 10.713], [4.791, 2.034, 11.466], [3.104, 3.962, 7.107], [9.983, 6.495, 12.205], [5.452, 8.876, 11.455], [0.926, 8.61, 10.349], [8.51, 6.41, 12.871], [0.526, 9.032, 11.866], [3.272, 1.525, 11.909], [7.728, 2.854, 10.358], [4.598, 0.019, 7.629], [3.506, 0.895, 5.328], [0.924, 6.164, 7.002], [7.426, 4.479, 6.384], [9.435, 8.549, 8.701], [0.242, 5.133, 12.427], [7.0, 9.278, 11.814], [1.912, 10.171, 6.932], [0.801, 6.593, 8.571], [9.848, 1.529, 6.335], [0.406, 7.703, 12.784], [7.453, 5.288, 12.371], [3.828, 8.836, 5.767], [10.243, 2.75, 11.518], [4.62, 3.964, 6.44], [5.309, 2.779, 12.771], [4.105, 5.463, 11.024], [10.477, 7.598, 9.51], [3.237, 8.404, 8.285], [5.687, 0.891, 10.828], [6.069, 5.378, 13.127], [3.636, 5.455, 13.63], [3.051, 10.505, 11.539], [7.57, 10.186, 7.584], [8.094, 3.831, 12.717], [2.565, 8.672, 6.811], [9.578, 9.698, 11.986], [9.697, 3.078, 6.742], [8.65, 2.671, 11.742], [5.208, 7.422, 12.093], [4.644, 5.954, 12.495], [2.15, 1.126, 6.211], [9.974, 0.565, 7.648], [9.91, 5.659, 6.618], [6.497, 2.114, 6.971], [3.417, 4.28, 10.167], [7.138, 0.727, 6.401], [8.173, 10.325, 11.512], [8.919, 4.444, 7.09], [8.658, 4.427, 8.708], [4.135, 9.626, 8.914], [7.351, 4.268, 9.62], [5.287, 8.917, 9.815], [1.001, 3.746, 12.034], [6.092, 4.233, 8.586], [1.647, 10.098, 12.306], [2.488, 2.455, 7.107], [8.942, 10.105, 8.466], [6.124, 3.7, 7.043], [1.508, 7.546, 6.328], [8.492, 1.073, 5.556], [7.202, 5.384, 10.756], [8.425, 0.18, 9.906], [9.693, 6.743, 10.619], [3.309, 4.565, 8.572], [6.03, 0.002, 5.455], [0.724, 1.404, 5.478], [4.422, 3.033, 10.236], [4.342, 2.395, 20.526], [6.092, 3.511, 20.807], [0.845, 4.921, 20.325], [6.085, 4.882, 22.276], [2.599, 6.35, 18.547], [6.302, 2.421, 17.111], [7.901, 5.254, 18.201], [7.845, 0.928, 21.917], [7.842, 10.172, 20.335], [9.607, 1.045, 18.342], [2.591, 10.132, 22.289], [4.051, 3.393, 14.42], [7.839, 7.645, 20.518], [6.012, 8.981, 18.69], [2.623, 9.033, 18.722], [9.737, 2.581, 14.814], [2.602, 7.856, 17.113], [4.399, -0.016, 18.313], [0.842, 5.197, 18.144], [2.515, 2.442, 17.059], [4.33, 4.922, 20.325], [9.582, 2.5, 16.861], [9.595, 3.51, 20.81], [9.588, 4.885, 22.277], [2.557, 1.011, 18.481], [5.921, 3.792, 18.55], [9.597, 10.132, 22.287], [6.092, 10.133, 22.29], [6.089, 8.763, 20.817], [4.269, 5.219, 18.201], [4.339, 10.171, 20.333], [4.296, 9.253, 16.622], [0.844, 2.395, 20.528], [4.335, 6.173, 21.911], [2.592, 3.512, 20.814], [0.793, -0.138, 18.194], [0.844, 10.173, 20.329], [0.838, 7.647, 20.521], [6.096, 2.075, 22.336], [2.584, 7.326, 22.34], [9.64, 3.783, 18.642], [7.477, 6.401, 16.427], [6.222, 0.976, 18.567], [4.343, 0.926, 21.917], [7.847, 1.26, 16.582], [1.294, 6.434, 16.377], [4.295, 6.672, 16.579], [2.595, 2.075, 22.344], [6.09, 7.323, 22.339], [6.039, 6.315, 18.505], [3.639, 4.146, 16.26], [7.837, 6.176, 21.906], [0.85, 3.789, 16.66], [7.835, 4.921, 20.321], [6.061, 7.762, 17.067], [9.59, 8.763, 20.813], [0.844, 0.924, 21.917], [1.069, 9.118, 16.589], [0.873, 1.269, 16.582], [7.921, -0.175, 18.173], [7.846, 2.396, 20.523], [9.585, 7.325, 22.338], [9.629, 6.262, 18.18], [2.653, 3.773, 18.64], [2.588, 8.763, 20.814], [4.338, 7.646, 20.526], [5.87, 3.184, 15.205], [4.455, 1.535, 16.934], [2.589, 4.883, 22.287], [9.593, 2.076, 22.344], [9.615, 9.054, 18.627], [0.838, 6.177, 21.91], [6.98, 2.433, 13.947], [3.043, 1.791, 14.936], [2.928, 5.753, 15.453], [6.766, 1.32, 9.509], [0.912, 1.274, 14.347], [7.014, 4.841, 15.483], [4.092, 0.303, 15.519], [7.615, 9.04, 16.64], [8.131, 1.242, 12.308], [10.918, 4.056, 14.831], [9.599, 7.8, 16.631], [7.908, 3.825, 16.778], [1.726, 3.304, 13.359]]}, "run_times": ["melt and quench of 2 cells with the learned potential PET-MAD, 64 runs (157 atoms): 1,968 to 5,883 s each on 4 vCPUs (AMD EPYC, Intel Xeon).", "r²SCAN relaxation, 127 runs (157 atoms): 94 to 970 s each on 16 vCPUs (AMD EPYC, Intel Xeon).", "HSE06 single point, 4 runs (157 atoms): 369 to 795 s each on 16 vCPUs (AMD EPYC, Intel Xeon)."]}